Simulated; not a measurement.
{"property": "how strain changes a hop's barrier", "host": "crystalline InGaZnO4 with Ga and Zn ordered", "formula": "InGaZnO4", "defect": "an interstitial Li", "symbol": "Li_i", "method": "Plane-wave PAW DFT, in a supercell of 168 sites with one k-point away from Γ, Gaussian smearing of 0.01 eV and no symmetry, at 0 K and without vibrations, dispersion or spin–orbit coupling. The starts are the lowest form and the highest saddle of the lowest path for long-range travel that a search with elastic bands had found in r²SCAN, without strain and with an older build. r²SCAN relaxed the atoms to 0.005 eV/Å without strain, and to 0.01 at each strain of the series. The saddle, to twice those forces, came from a minimum-mode search that tested its curvature and order once but not its ends, and was mostly followed by relaxations across that mode and our own Newton steps along it. HSE06 and PBEsol each moved the atoms again, without strain. Each method has its own lattice and elastic constants, and its cutoff's middle is 570 eV in r²SCAN, 510 eV in HSE06 and 510 eV in PBEsol. Each relaxed cell was searched for lower electronic states. A strained one starts from the unstrained structure and magnetic order, so another form may come lower under strain. Dipoles come from the stress less the perfect supercell's, averaged over the defect's own symmetry. Charged formation energies have Kumagai and Oba's correction, with r²SCAN's static permittivity and its slope in the strain. Their dipoles take the band edge's own slope, in place of the program's estimated offset. A barrier is a plain difference of energies.", "known_error": "This kind missed its check against measurements. The main methods missed five measured migration volumes, all small, by 93% of their mean size on average. Only one was in a host with a gap, germanium, where r²SCAN has the right sign but over twice the size. No saddle's anisotropy was checked. A migration volume can depend on the supercell's size, mostly in oxides and Ge. In r²SCAN a larger supercell changed 13 of 77 migration volumes by over 10% and 0.5 Å³, with a median of 19% among those. Ten of them were among the 32 in oxides, and two among the five in Ge.", "definitions": "Strain and stress are positive in tension. The conventional cell's a lies along x and its b in the plane of x and y, and tensors are listed as xx, yy, zz, yz, xz and xy. The elastic dipole is minus the formation energy's slope in the strain, with the atoms' chemical potentials fixed. The relaxation volume is that energy's slope in the pressure, where 1 Å³ is 6.24 meV/GPa. It's the crystal's change of volume at a fixed number of sites. An atom's listed neighbours are only its nearest, and may leave out bonds that are over about a tenth longer. A charged defect's values depend on where its electrons go, and have the Fermi level tied to the valence band's top unless they name the conduction band. Where a strain splits either edge, dipoles and slopes take its mean. The barrier is the saddle's energy over the lowest form's, which needn't lie beside it, and leaves out the defect's formation. The migration dipole is the saddle's less the mean over the lowest form's orientations, and a positive migration volume means that pressure raises the barrier. Under biaxial strain the crystal is a film on the named plane with a free face, and under uniaxial stress a bar along the named direction with free sides, both by linear elasticity.", "notes": ["Another form lay within 0.15 eV of the lowest, and could fall below it under strain.", "Another path's top lay within 0.15 eV of this saddle, and could come lower under strain.", "This charge needn't be the stable one at a given Fermi level.", "Without strain, one such path runs only along one line, or any equivalent one, and the search found none as low that spreads further."], "host_crystal": {"space_group": "P2/m", "a_b_c_Å": {"r²SCAN": [5.758, 3.296, 8.828], "HSE06": [5.751, 3.292, 8.862], "PBEsol": [5.761, 3.3, 8.824]}, "β_in_r²SCAN_degrees": 103.1, "volume_per_atom_Å3": {"r²SCAN": 11.65, "HSE06": 11.67, "PBEsol": 11.67}, "bulk_modulus_GPa": {"r²SCAN": 176, "HSE06": 171, "PBEsol": 168}, "elastic_constants_in_r²SCAN_GPa": {"C11": 273, "C12": 148, "C13": 137, "C15": 7, "C22": 276, "C23": 134, "C25": -10, "C33": 220, "C35": 2, "C44": 71, "C46": -10, "C55": 70, "C66": 61}, "band_gap_eV": {"r²SCAN": 1.79, "HSE06": 3.03, "PBEsol": 1.14}, "gap_under_pressure_meV_per_GPa": {"r²SCAN": 19.7, "HSE06": 23.1, "PBEsol": 20.7}}, "lowest_form": {"charge": 1, "net_spin_μB": 0, "structure_in_r²SCAN": {"point_group_within_0.1_Å": "m", "in_words": "One Li lies between the sites, with 3 O at 1.94 to 1.98 Å, 2 Zn at 2.40 Å, 1 Ga at 2.46 Å and 3 In at 2.69 to 2.73 Å.", "nearest_atoms_Å": ["Li 0.00 0.00 0.00", "O 0.85 -1.57 0.74", "O 0.85 1.57 0.75", "O -1.87 0.00 0.64", "Zn 0.98 -1.76 -1.31", "Zn 0.98 1.75 -1.31", "Ga -2.04 0.00 -1.38", "In 1.91 0.00 1.89", "In -1.03 1.68 1.89", "In -1.03 -1.69 1.88"]}, "Bader_charges_and_volumes_in_r²SCAN": "Li +0.88 e and 2.7 Å³; the perfect host's Ga +1.97 e and 8.1 Å³; the perfect host's In +1.96 e and 11.7 Å³; the perfect host's O -1.32 e and 13.0 Å³; the perfect host's Zn +1.34 e and 9.9 Å³", "elastic_dipole_eV": {"r²SCAN": [4.8, 3.0, 10.2, 0.0, -0.2, 0.0], "HSE06": [4.3, 2.2, 9.6, 0.0, 0.0, 0.0], "PBEsol": [4.7, 2.9, 9.7, 0.0, -0.2, 0.0]}, "relaxation_volume_Å3": {"r²SCAN": 6.2, "HSE06": 6.2, "PBEsol": 6.1}, "relaxation_volume_with_the_Fermi_level_at_the_conduction_band_Å3": {"r²SCAN": 9.4, "HSE06": 9.9, "PBEsol": 9.5}}, "saddle": {"charge": 1, "net_spin_μB": 0, "structure_in_r²SCAN": {"point_group_within_0.1_Å": "1", "in_words": "One Li lies between the sites, with 3 O at 1.78 to 1.84 Å, 1 Zn at 2.33 Å, 1 Ga at 2.37 Å and 1 In at 2.50 Å. The host's other largest moves are In by 0.65 Å and O by 0.44 Å.", "nearest_atoms_Å": ["Li 0.00 0.00 0.00", "O -1.45 0.82 0.65", "O 1.56 -0.77 0.44", "O -0.33 -0.70 -1.67", "Zn -1.53 0.95 -1.48", "Ga 1.59 -0.81 -1.56", "In -0.62 -0.85 2.27", "O -0.62 -0.80 4.57"]}, "Bader_charges_and_volumes_in_r²SCAN": "Li +0.87 e and 2.7 Å³", "elastic_dipole_eV": {"r²SCAN": [9.8, 2.3, 13.7, -1.3, -1.1, -1.4], "HSE06": [9.5, 1.5, 13.1, -1.5, -0.8, -1.4], "PBEsol": [9.3, 2.3, 13.1, -1.3, -1.0, -1.4]}, "relaxation_volume_Å3": {"r²SCAN": 8.8, "HSE06": 8.9, "PBEsol": 8.7}, "relaxation_volume_with_the_Fermi_level_at_the_conduction_band_Å3": {"r²SCAN": 12.0, "HSE06": 12.6, "PBEsol": 12.0}}, "hop": {"largest_moves_between_its_ends": "Li by (0.8, 1.6, -0.1) Å", "barrier_eV": {"r²SCAN": 0.33, "HSE06": 0.29, "PBEsol": 0.35}, "migration_dipole_eV": {"r²SCAN": [5.1, -0.7, 3.5, -1.3, -0.8, -1.4], "HSE06": [5.2, -0.7, 3.5, -1.5, -0.8, -1.4], "PBEsol": [4.7, -0.6, 3.4, -1.3, -0.9, -1.4]}, "migration_volume_Å3": {"r²SCAN": 2.6, "HSE06": 2.7, "PBEsol": 2.5}, "slopes_of_the_barrier": {"meV_per_%_of_biaxial_strain": {"(0 0 1)": {"r²SCAN": 0, "HSE06": 0, "PBEsol": 2}}, "meV_per_%_of_strain_under_uniaxial_stress": {"[1 0 0]": {"r²SCAN": -40, "HSE06": -40, "PBEsol": -36}}}, "classical_rates_with_an_assumed_prefactor_of_1e13_per_s": {"at_400_°C": {"log10_of_hops_per_s": {"r²SCAN": 10.5, "HSE06": 10.8, "PBEsol": 10.4}, "factor_at_1_GPa_of_pressure": {"r²SCAN": 0.76, "HSE06": 0.74, "PBEsol": 0.76}, "range_of_the_methods_in_decades": 0.5}}}, "agreement_of_the_methods": "Each of the defect's volumes and slopes has 3 methods. Of the 6 that aren't close to zero, they agree on every sign, and their range is a median 5% of the largest size.", "series_in_r²SCAN": {"hydrostatic_pressure": {"volume_change_%": [-1.5, 0.0, 1.5], "pressure_GPa": [2.74, 0.0, -2.53], "lowest_form": {"mean_distance_from_Li_to_its_3_nearest_O_Å": [1.947, 1.949, 1.951]}, "saddle": {"mean_distance_from_Li_to_its_3_nearest_O_Å": [1.794, 1.806, 1.817]}, "barrier_eV": [0.372, 0.328, 0.287]}, "biaxial_strain_on_(0 0 1)": {"strain_%": [-2.0, -1.0, 0.0, 1.0, 2.0], "stress_GPa": [-5.51, -2.65, 0.0, 2.46, 4.73], "volume_change_per_unit_strain": 0.77, "lowest_form": {"mean_distance_from_Li_to_its_3_nearest_O_Å": [1.937, 1.943, 1.949, 1.956, 1.965]}, "saddle": {"mean_distance_from_Li_to_its_3_nearest_O_Å": [1.788, 1.8, 1.806, 1.81, 1.814]}, "barrier_eV": [0.331, 0.329, 0.328, 0.331, 0.342]}, "uniaxial_stress_along_[1 0 0]": {"strain_%": [-1.0, 0.0, 1.0], "stress_GPa": [-1.65, 0.0, 1.64], "volume_change_per_unit_strain": 0.25, "lowest_form": {"mean_distance_from_Li_to_its_3_nearest_O_Å": [1.949, 1.949, 1.95]}, "saddle": {"mean_distance_from_Li_to_its_3_nearest_O_Å": [1.799, 1.806, 1.812]}, "barrier_eV": [0.368, 0.328, 0.288]}}, "run_times": ["r²SCAN relaxation and search for lower states of the perfect supercell, in the DFT code (168 atoms): 88 s on 16 vCPUs (AMD EPYC).", "r²SCAN relaxation and search for lower states, in the DFT code (169 atoms): 81 s on 16 vCPUs (AMD EPYC).", "r²SCAN relaxations and searches for lower states under strain of the perfect supercell, in the DFT code, 3 runs (168 atoms): 141 to 273 s each on 16 vCPUs (AMD EPYC).", "r²SCAN relaxations and searches for lower states under strain, in the DFT code (169 atoms): 625 s on 16 vCPUs (AMD EPYC).", "r²SCAN saddle search and search for lower states, in the DFT code (169 atoms): 415 s on 16 vCPUs (AMD EPYC).", "r²SCAN saddle searches and searches for lower states under strain, in the DFT code (169 atoms): 826 s on 16 vCPUs (AMD EPYC).", "HSE06 relaxation and search for lower states of the perfect supercell, in the DFT code (168 atoms): 39 s on one H100.", "HSE06 relaxation and search for lower states, in the DFT code (169 atoms): 33 s on one H200.", "HSE06 saddle search and search for lower states, in the DFT code (169 atoms): 44 s on one H200.", "PBEsol relaxation and search for lower states of the perfect supercell, in the DFT code (168 atoms): 95 s on 8 vCPUs (AMD EPYC).", "PBEsol relaxation and search for lower states, in the DFT code (169 atoms): 173 s on 8 vCPUs (AMD EPYC).", "PBEsol saddle search and search for lower states, in the DFT code (169 atoms): 210 s on 8 vCPUs (AMD EPYC)."]}